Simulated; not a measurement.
{"stack_from_the_bottom_up": "Mo(110) | 7 atomic planes of Ta-terminated rock-salt TaN(111) | Cu(111)", "subject": "The electrical resistance and the adhesion of a thin crystalline layer between two conductors, as at the floor of a via in a chip's wiring.", "series": ["Mo(110) | 7 atomic planes of Ta-terminated rock-salt TaN(111) | another conductor (what changes is that conductor, and with it the match of the lattices)", "Cu(111) | 7 atomic planes of Ta-terminated rock-salt TaN(111) | another conductor (what changes is that conductor, and with it the match of the lattices)", "Films of Ta-terminated rock-salt TaN(111) between Mo(110) and Cu(111) (what changes is the film's thickness)", "Liners between Mo(110) and Cu(111) (what changes is the liner, which is one sheet, a film of about 1 nm, or a few such films)"], "method": {"structure": "Plane-wave PAW r²SCAN in our DFT code, at 0 K, with a smooth cutoff centred on 510 eV and no spin–orbit coupling. The slab has 173 atoms and 70 Å², with vacuum beyond it and a dipole correction. Its crystals share one plane lattice, at which each bulk was relaxed along the normal. Each lead's outer planes keep that bulk's spacing, and the upper ones move as one block. The rest was relaxed with 12 k-points in the plane and 0.2 eV of Gaussian smearing, without spin.", "search": "The learned potentials PET-MAD-XS and PET-MAD proposed forms, in 855 relaxations and short anneals. Those varied each crystal's translation and twin, and the number of each lead's atoms at its face (by whole formula units), which come from or go to its bulk. The first, independent searches ended 0.00 and 0.02 J/m² over PET-MAD's lowest, and others went on from their forms, so a lower one may well exist. r²SCAN relaxed 8 forms, and the lowest that kept both leads' crystals whole is given, whose start PET-MAD had put 0.01 J/m² over its own. The faces, their terminations and orientation, and the repeat were chosen, and not searched. The interfaces were kept sharp, so mixing and reaction weren't tried. A separate search, which let N move, follows the structure.", "resistance": "Landauer transmission at zero bias between two semi-infinite perfect crystals, from plane-wave PAW DFT in our DFT code, in r²SCAN, PBEsol and LAK (the meta-GGA of Lebeda, Aschebrock and Kümmel), all on one structure. The junction's potential comes from a slab of 283 atoms, with about 15 Å or more of each crystal, k-points that span 38 Å or more, a Gaussian smearing of 0.1 eV and no search for lower electronic states. Each crystal's potential comes from a bulk run of its own. The plane waves fade out smoothly around 510 eV in r²SCAN, 480 eV in PBEsol and 570 eV in LAK. The conductance per area, G, is averaged over the electrons' energies at 300 K, with the atoms at rest, and is summed over 74 inequivalent k-points in r²SCAN, on a fixed mesh of 18×8. With G₁ and G₂ the perfect crystals' ballistic conductances, the specific resistance is 1/G − (1/G₁ + 1/G₂)/2, a formula that takes the arriving electrons' directions to be randomised. 1 fΩ m² is 10⁻¹⁵ Ω m².", "adhesion": "The work of adhesion parts two materials. A bare lead is left with a perfect, pure face, for which any atoms come from or go to its bulk, and a film stays on its other side. Each half keeps the stack's plane lattice, and was shaken and relaxed by r²SCAN, with no search for reconstructions. The energies are single points with 26 k-points and 0.15 eV of smearing, extrapolated to none, each with a search for lower electronic states, which tries other magnetic orders in r²SCAN only. PBEsol and RPBE use r²SCAN's structures, scaled evenly to their own mean volume of the two leads."}, "checks_and_errors": {"resistance": "This method missed its lab check. On sharp joins of 27 pairs of elemental metals, the main method differed from the resistances measured in cold, mostly sputtered multilayers by a factor of 1.8 on average, with 16 too high, and several off by over threefold. A magnet counted by a quarter of the sum of its two spins' resistances. Without the 4 pairs that mix most in those samples the mean factor was 1.6. Where two pairs' measurements differ by over 75%, it ordered them rightly 83% of the time. Through a layer of h-BN it was many orders of magnitude under the one measurement, whose transferred sheet may not have been in clean contact. We found no usable measurement for a conducting liner, a residue or a compound's join. As a second code, SIESTA with TBtrans repeated 88 of our smaller junctions in PBEsol, on the same structures and by the same formula. Of those, 53 had a liner or residue, and 81 were drawn at random. It gave no result on 2 more. It hadn't finished 2 more. Our DFT code's whole resistance differed from SIESTA's by a median 1.9%, and by at most 17%.", "adhesion": "Works of adhesion missed our lab check, on 12 similar pairs, nearly all with Cu. Clean cells at 0 K differed from the measurements, most of which were made hot, by 99% of their size on average (10 too high).", "our_tests_of_these_stacks": "In 12 stacks, longer leads with refined k-points moved the resistance by under 4%, but by 9% through graphene. In eight, denser k-points moved the work by under 1%. Relaxing 4 Å more of each lead moved the work by up to 3%, and the resistance by up to 4% in six joins and by 5, 9 and 21% through three crystalline films. In 11 such stacks drawn at random, a search of twice the effort from another seed found a form over 0.01 J/m² lower once, by 0.08 J/m². The match matters more: Mo(001) | TiN(001) | Mo(001) had about three times the resistance and twice the adhesion with Mo[100] along TiN[110], atom for atom, as with their cube axes aligned, at 8:9 cells.", "limits": "The film has no vacancies or grain boundaries, and its atoms are at rest, so it lacks a real film's own resistivity, and its resistance needn't rise with its thickness. A real liner is often amorphous, off its formula or oxidised. A small repeat has no widely spaced misfit dislocations, and fixes the crystals' orientation and strain. The given work keeps TaN's Ta face ideal, both in the stack and bare, though the bare face is only a local minimum. "}, "layers_in_r²SCAN": {"lower Mo": {"crystal": "bcc", "surface_cells": 10, "principal_strains_in_the_plane_percent": [0.7, -1.0], "strain_along_the_normal_percent": 0.2}, "TaN": {"crystal": "rock salt", "surface_cells": 9, "principal_strains_in_the_plane_percent": [-3.5, -3.8], "height_from_its_lowest_atom_to_its_highest_A": 8.13, "mean_and_largest_distance_of_an_atom_from_its_crystal's_site_A": [0.15, 0.29], "least_angle_between_its_closest_rows_of_metal_atoms_and_those_of_the_crystal_below_deg": 0}, "upper Cu": {"crystal": "fcc", "surface_cells": 12, "principal_strains_in_the_plane_percent": [2.8, 2.5], "strain_along_the_normal_percent": -1.9, "least_angle_between_its_closest_rows_of_metal_atoms_and_those_of_the_crystal_below_deg": 29}, "atoms_added_to_the_lower_and_the_upper_lead's_perfect_face": [0, 0]}, "resistance": {"by_method": {"r²SCAN": {"specific_resistance_fOhm_m2": 2.95, "conductance_per_fOhm_m2": 0.2606, "perfect_crystal's_ballistic_conductance_per_fOhm_m2": {"lower Mo": 1.15, "upper Cu": 1.11}, "percent_of_channels_reflected": {"lower Mo": 77.4, "upper Cu": 76.5}, "percent_that_must_reflect_for_want_of_a_channel_at_the_same_wavevector_of_this_cell": {"lower Mo": 10.0, "upper Cu": 6.0}, "change_in_the_resistance_on_every_other_k_point_percent": -1.5}, "PBEsol": {"specific_resistance_fOhm_m2": 2.81, "conductance_per_fOhm_m2": 0.2721, "perfect_crystal's_ballistic_conductance_per_fOhm_m2": {"lower Mo": 1.2, "upper Cu": 1.11}, "percent_of_channels_reflected": {"lower Mo": 77.3, "upper Cu": 75.5}, "percent_that_must_reflect_for_want_of_a_channel_at_the_same_wavevector_of_this_cell": {"lower Mo": 11.0, "upper Cu": 4.0}, "change_in_the_resistance_on_every_other_k_point_percent": -0.8}, "LAK": {"specific_resistance_fOhm_m2": 3.05, "conductance_per_fOhm_m2": 0.2527, "perfect_crystal's_ballistic_conductance_per_fOhm_m2": {"lower Mo": 1.1, "upper Cu": 1.11}, "percent_of_channels_reflected": {"lower Mo": 77.1, "upper Cu": 77.2}, "percent_that_must_reflect_for_want_of_a_channel_at_the_same_wavevector_of_this_cell": {"lower Mo": 8.0, "upper Cu": 8.0}, "change_in_the_resistance_on_every_other_k_point_percent": -1.5}}, "range_across_methods_as_percent_of_their_mean": 8.5, "what_it_adds_to_a_via_of_10_by_10_nm_in_r²SCAN_ohm": 29.5}, "adhesion": {"lower Mo | TaN": {"work_of_adhesion_J_m2": {"r²SCAN": 6.0, "PBEsol": 6.13, "RPBE": 5.24}, "work_functions_of_the_parted_faces_in_r²SCAN_eV": {"lower half": 4.55, "upper half": 5.21}}, "TaN | upper Cu": {"work_of_adhesion_J_m2": {"r²SCAN": 3.97, "PBEsol": 4.16, "RPBE": 3.21}, "work_functions_of_the_parted_faces_in_r²SCAN_eV": {"lower half": 5.21, "upper half": 4.73}}}, "other_low_forms": [{"r²SCAN_energy_over_the_given_form_J_m2": 0.016, "r²SCAN_specific_resistance_fOhm_m2": 2.83}], "with_copper_for_comparison": {"Cu(111) | 7 atomic planes of Ta-terminated rock-salt TaN(111) | Cu(111)": {"specific_resistance_fOhm_m2": {"r²SCAN": 2.15, "PBEsol": 2.08, "LAK": 2.22}, "least_work_of_adhesion_J_m2": {"r²SCAN": 4.02, "PBEsol": 4.27, "RPBE": 3.26}, "notes": ["These values are for the TaN's ideal Ta face. The lowest form that we found with N moved out from beneath such a face (2 N at the lower face and 2 N at the upper face, where each plane has 9 sites) is 0.63 J/m² lower in r²SCAN (8% of the two interfaces' summed works). Its resistance in fΩ m² is 3.26 in r²SCAN, 3.02 in PBEsol and 3.39 in LAK. Parting that form where it has such N takes 3.08 and 3.06 J/m² in r²SCAN, counted to bare TaN that keeps the moved N, and not to the ideal bare face, which mostly lies higher. That form also has the other twin and another number of atoms at a conductor's face."]}}, "bonds_and_charges_in_r²SCAN": {"lower Mo | TaN": {"spacing_of_the_two_first_layers_A": 2.34, "their_ranges_of_heights_A": [0.12, 0.07], "pairs_of_the_two_materials": {"Mo-N": {"shortest_A": 3.67}, "Mo-Ta": {"shortest_A": 2.72, "within_3.48_A": {"per_nm2": 45.7, "mean_A": 2.99}}}, "atoms_at_the_interface": {"lower Mo": {"Mo": {"atoms": 10, "mean_bader_charge_e": -0.13}}, "TaN": {"Ta": {"atoms": 9, "mean_bader_charge_e": 1.03}}}}, "TaN | upper Cu": {"spacing_of_the_two_first_layers_A": 2.21, "their_ranges_of_heights_A": [0.06, 0.15], "pairs_of_the_two_materials": {"N-Cu": {"shortest_A": 3.44}, "Ta-Cu": {"shortest_A": 2.51, "within_3.32_A": {"per_nm2": 51.4, "mean_A": 2.85}}}, "atoms_at_the_interface": {"TaN": {"Ta": {"atoms": 9, "mean_bader_charge_e": 1.2}}, "upper Cu": {"Cu": {"atoms": 12, "mean_bader_charge_e": -0.23}}}}, "the leads' deeper relaxed planes": {"lower Mo": {"Mo": {"atoms": 20, "mean_bader_charge_e": 0.01}}, "upper Cu": {"Cu": {"atoms": 24, "mean_bader_charge_e": 0.0}}}, "net_bader_charge_e_per_nm2": {"lower Mo": -1.9, "TaN": 6.0, "upper Cu": -4.1}}, "notes": ["These values are for the TaN's ideal Ta face. The lowest form that we found with N moved out from beneath such a face (3 N at the lower face and 3 N at the upper face, where each plane has 9 sites) is 0.52 J/m² lower in r²SCAN (5% of the two interfaces' summed works). Its resistance in fΩ m² is 3.1 in r²SCAN, 2.85 in PBEsol and 3.29 in LAK. Parting that form where it has such N takes 4.36 and 2.51 J/m² in r²SCAN, counted to bare TaN that keeps the moved N, and not to the ideal bare face, which mostly lies higher."], "structure": {"about": "The relaxed slab. Its first 20 atoms and its next 24 are perfect crystal, which the lower and the upper lead continue.", "cell_A": [[5.1942, 0.0, 0.0], [-2.5575, 13.4716, 0.0], [0.0, 0.0, 43.0]], "atoms_A": [["Mo", -2.046, 10.777, 8.732], ["Mo", 0.295, 12.124, 8.732], ["Mo", 0.0, 0.0, 8.732], ["Mo", 2.341, 1.347, 8.732], ["Mo", -0.511, 2.694, 8.732], ["Mo", 1.83, 4.041, 8.732], ["Mo", -1.023, 5.389, 8.732], ["Mo", 1.318, 6.736, 8.732], ["Mo", -1.535, 8.083, 8.732], ["Mo", 0.807, 9.43, 8.732], ["Mo", -0.62, 10.104, 6.5], ["Mo", 1.722, 11.451, 6.5], ["Mo", -1.131, 12.798, 6.5], ["Mo", 3.768, 0.674, 6.5], ["Mo", 0.915, 2.021, 6.5], ["Mo", 3.256, 3.368, 6.5], ["Mo", 0.403, 4.715, 6.5], ["Mo", 2.745, 6.062, 6.5], ["Mo", -0.108, 7.409, 6.5], ["Mo", 2.233, 8.757, 6.5], ["Cu", 1.327, 7.507, 34.148], ["Cu", -1.27, 7.507, 34.148], ["Cu", 2.632, 9.752, 34.148], ["Cu", 0.035, 9.752, 34.148], ["Cu", -1.257, 11.997, 34.148], ["Cu", 1.34, 11.997, 34.148], ["Cu", 2.606, 0.771, 34.148], ["Cu", 0.008, 0.771, 34.148], ["Cu", 3.911, 3.016, 34.148], ["Cu", 1.314, 3.016, 34.148], ["Cu", 0.022, 5.261, 34.148], ["Cu", 2.619, 5.261, 34.148], ["Cu", 2.624, 8.253, 36.173], ["Cu", 0.027, 8.253, 36.173], ["Cu", -1.265, 10.499, 36.173], ["Cu", 1.332, 10.499, 36.173], ["Cu", 0.04, 12.744, 36.173], ["Cu", 2.638, 12.744, 36.173], ["Cu", 3.903, 1.517, 36.173], ["Cu", 1.306, 1.517, 36.173], ["Cu", 0.014, 3.763, 36.173], ["Cu", 2.611, 3.763, 36.173], ["Cu", 1.319, 6.008, 36.173], ["Cu", 3.916, 6.008, 36.173], ["Mo", -1.066, 12.809, 15.372], ["Mo", 3.753, 0.678, 15.417], ["Mo", 0.823, 2.032, 15.362], ["Mo", 3.118, 3.357, 15.404], ["Mo", 0.275, 4.686, 15.461], ["Mo", 2.669, 6.034, 15.485], ["Mo", -0.102, 7.4, 15.484], ["Mo", 2.308, 8.756, 15.467], ["Mo", -0.488, 10.116, 15.426], ["Mo", 1.847, 11.451, 15.383], ["Mo", 0.319, 12.12, 13.172], ["Mo", 0.008, 0.0, 13.144], ["Mo", 2.333, 1.35, 13.152], ["Mo", 4.655, 2.7, 13.184], ["Mo", 1.802, 4.054, 13.198], ["Mo", 4.149, 5.393, 13.223], ["Mo", 1.31, 6.731, 13.239], ["Mo", -1.525, 8.072, 13.23], ["Mo", 0.827, 9.414, 13.213], ["Mo", -2.02, 10.759, 13.195], ["Mo", 1.731, 11.44, 10.959], ["Mo", -1.127, 12.791, 10.956], ["Mo", 3.767, 0.676, 10.955], ["Mo", 0.909, 2.033, 10.954], ["Mo", 3.245, 3.38, 10.96], ["Mo", 0.39, 4.723, 10.976], ["Mo", 2.737, 6.066, 10.979], ["Mo", -0.109, 7.408, 10.98], ["Mo", 2.24, 8.75, 10.978], ["Mo", -0.611, 10.094, 10.97], ["Ta", 1.411, 3.749, 17.778], ["Ta", 3.981, 2.253, 17.799], ["Ta", 1.289, 0.721, 17.766], ["Ta", 1.112, 12.657, 17.763], ["Ta", -1.522, 11.132, 17.726], ["Ta", 1.079, 9.621, 17.755], ["Ta", -1.428, 8.157, 17.76], ["Ta", 1.238, 6.682, 17.796], ["Ta", 3.942, 5.232, 17.793], ["N", 0.404, 2.296, 19.142], ["N", 3.043, 0.748, 19.195], ["N", -2.286, 12.706, 18.963], ["N", 0.357, 11.187, 19.144], ["N", 2.839, 9.666, 19.005], ["N", 0.384, 8.18, 19.222], ["N", 2.94, 6.669, 19.093], ["N", 0.476, 5.2, 19.261], ["N", 3.031, 3.682, 19.183], ["Ta", -0.524, 3.802, 20.564], ["Ta", 2.016, 2.124, 20.476], ["Ta", 4.88, 0.671, 20.457], ["Ta", -0.593, 12.71, 20.452], ["Ta", 2.279, 11.191, 20.442], ["Ta", -0.633, 9.742, 20.44], ["Ta", 2.291, 8.215, 20.49], ["Ta", -0.59, 6.725, 20.492], ["Ta", 2.309, 5.2, 20.566], ["N", 3.834, 2.141, 21.615], ["N", 1.388, 0.705, 21.983], ["N", 1.242, 12.687, 21.648], ["N", -1.182, 11.217, 21.953], ["N", 1.223, 9.733, 21.639], ["N", -1.168, 8.254, 21.968], ["N", 1.262, 6.753, 21.649], ["N", 4.051, 5.322, 22.019], ["N", 1.317, 3.721, 21.817], ["Ta", 3.175, 3.679, 23.052], ["Ta", 0.339, 2.254, 23.073], ["Ta", 3.23, 0.74, 23.134], ["Ta", -2.214, 12.722, 23.142], ["Ta", 0.681, 11.215, 23.154], ["Ta", 2.965, 9.736, 23.159], ["Ta", 0.679, 8.237, 23.14], ["Ta", 2.977, 6.773, 23.171], ["Ta", 0.681, 5.332, 23.171], ["N", 2.187, 2.27, 24.375], ["N", 4.905, 0.777, 24.545], ["N", -0.318, 12.733, 24.41], ["N", 2.377, 11.255, 24.613], ["N", -0.347, 9.73, 24.381], ["N", 2.373, 8.237, 24.632], ["N", -0.34, 6.745, 24.434], ["N", 2.328, 5.173, 24.509], ["N", -0.332, 3.759, 24.452], ["Ta", 1.342, 3.772, 25.854], ["Ta", 3.934, 2.23, 25.816], ["Ta", 1.441, 0.782, 25.795], ["Ta", 1.492, 12.792, 25.858], ["Ta", -1.045, 11.225, 25.817], ["Ta", 1.439, 9.749, 25.805], ["Ta", -1.051, 8.269, 25.847], ["Ta", 1.46, 6.683, 25.839], ["Ta", 4.007, 5.224, 25.809], ["Cu", 2.542, 5.115, 27.992], ["Cu", 0.168, 5.594, 28.024], ["Cu", 3.624, 7.316, 28.109], ["Cu", 1.207, 7.821, 28.089], ["Cu", -0.146, 9.761, 28.01], ["Cu", 2.7, 9.774, 28.025], ["Cu", 1.206, 11.713, 28.114], ["Cu", -1.501, 12.231, 28.076], ["Cu", -0.001, 0.987, 27.964], ["Cu", 2.821, 0.472, 28.029], ["Cu", 1.921, 2.66, 28.046], ["Cu", 4.397, 3.406, 28.005], ["Cu", 4.0, 5.938, 30.11], ["Cu", 1.431, 6.083, 30.082], ["Cu", -0.073, 8.251, 30.106], ["Cu", 2.61, 8.299, 30.137], ["Cu", 1.279, 10.412, 30.132], ["Cu", -1.308, 10.558, 30.093], ["Cu", 2.5, 12.797, 30.096], ["Cu", -0.014, 12.707, 30.119], ["Cu", 1.323, 1.444, 30.083], ["Cu", 3.909, 1.601, 30.023], ["Cu", 2.762, 3.782, 30.091], ["Cu", 0.255, 3.798, 30.091], ["Cu", 0.066, 6.754, 32.122], ["Cu", 2.679, 6.763, 32.128], ["Cu", 1.316, 8.986, 32.148], ["Cu", -1.271, 9.027, 32.141], ["Cu", 2.605, 11.26, 32.116], ["Cu", 0.023, 11.25, 32.139], ["Cu", 1.27, 0.014, 32.128], ["Cu", 3.861, 0.055, 32.124], ["Cu", 2.607, 2.273, 32.11], ["Cu", 0.02, 2.266, 32.1], ["Cu", 3.985, 4.497, 32.134], ["Cu", 1.392, 4.535, 32.13]]}, "forms_with_N_moved_into_an_interface": {"method": "A separate search moved N from the plane just beneath either Ta face into the interface, and left vacancies. An N counts as moved if it ends beyond the outer Ta plane's mean height. In 225 relaxations, the learned potentials PET-MAD-XS and PET-MAD varied how many moved, their places and the crystals' translation. r²SCAN relaxed their lowest form for 4 counts of moved N. The share between the two faces is the potentials' choice, and an energy covers both. N wasn't taken from deeper planes or dissolved in a neighbour, so a lower form may well exist, and no barrier was calculated. The single points, transmissions and partings are made as for the given form, and the last two only where this one is lower.", "r²SCAN_energy_over_the_lowest_ideal_form_on_the_relaxations'_k_points_J_m2": {"1 N at the lower face and 0 at the upper": -0.11, "2 N at the lower face and 3 at the upper": -0.23, "3 N at the lower face and 3 at the upper": -0.53, "4 N at the lower face and 3 at the upper": -0.33}, "the_lowest": {"form": "At lower Mo | TaN, 3 N, for a plane's 9, lie 1.2 Å beyond the mean height of the TaN's outer Ta plane, and 2.0 to 2.1 Å from the nearest atom (Mo) of the other material. At TaN | upper Cu, 3 N, for a plane's 9, lie 1.1 Å beyond the mean height of the TaN's outer Ta plane, and 2.1 Å from the nearest atom (Cu) of the other material.", "single_point_energy_over_the_given_form_J_m2": {"r²SCAN": -0.52, "PBEsol": -0.51, "RPBE": -0.62}, "specific_resistance_fOhm_m2": {"r²SCAN": 3.1, "PBEsol": 2.85, "LAK": 3.29}, "work_of_adhesion_with_the_moved_N_left_on_the_TaN_J_m2": {"lower Mo | TaN": {"r²SCAN": 4.36, "PBEsol": 4.71, "RPBE": 3.63}, "TaN | upper Cu": {"r²SCAN": 2.51, "PBEsol": 2.75, "RPBE": 1.72}}, "notes": ["Its work is counted to a bare face that keeps that N, whereas the given form's is counted to the ideal one. So it can be the smaller though this stack is lower, and a cut that takes the N from the TaN wasn't tried.", "The TaN's distortion and the other material's face can change too, so the changes in energy and resistance needn't be the moved N's alone."], "structure": {"about": "The relaxed slab. Its first 20 atoms and its next 24 are perfect crystal, which the lower and the upper lead continue.", "cell_A": [[5.1942, 0.0, 0.0], [-2.5575, 13.4716, 0.0], [0.0, 0.0, 43.0]], "atoms_A": [["Mo", -2.046, 10.777, 8.732], ["Mo", 0.295, 12.124, 8.732], ["Mo", 0.0, 0.0, 8.732], ["Mo", 2.341, 1.347, 8.732], ["Mo", -0.511, 2.694, 8.732], ["Mo", 1.83, 4.041, 8.732], ["Mo", -1.023, 5.389, 8.732], ["Mo", 1.318, 6.736, 8.732], ["Mo", -1.535, 8.083, 8.732], ["Mo", 0.807, 9.43, 8.732], ["Mo", -0.62, 10.104, 6.5], ["Mo", 1.722, 11.451, 6.5], ["Mo", -1.131, 12.798, 6.5], ["Mo", 3.768, 0.674, 6.5], ["Mo", 0.915, 2.021, 6.5], ["Mo", 3.256, 3.368, 6.5], ["Mo", 0.403, 4.715, 6.5], ["Mo", 2.745, 6.062, 6.5], ["Mo", -0.108, 7.409, 6.5], ["Mo", 2.233, 8.757, 6.5], ["Cu", 1.171, 6.477, 34.201], ["Cu", 3.768, 6.477, 34.201], ["Cu", 2.476, 8.722, 34.201], ["Cu", -0.121, 8.722, 34.201], ["Cu", -1.413, 10.967, 34.201], ["Cu", 1.184, 10.967, 34.201], ["Cu", -0.108, 13.213, 34.201], ["Cu", 2.489, 13.213, 34.201], ["Cu", 3.755, 1.986, 34.201], ["Cu", 1.158, 1.986, 34.201], ["Cu", -0.134, 4.231, 34.201], ["Cu", 2.463, 4.231, 34.201], ["Cu", 2.469, 7.223, 36.226], ["Cu", -0.128, 7.223, 36.226], ["Cu", -1.42, 9.469, 36.226], ["Cu", 1.177, 9.469, 36.226], ["Cu", -0.115, 11.714, 36.226], ["Cu", 2.482, 11.714, 36.226], ["Cu", 3.747, 0.487, 36.226], ["Cu", 1.15, 0.487, 36.226], ["Cu", -0.142, 2.733, 36.226], ["Cu", 2.455, 2.733, 36.226], ["Cu", 1.163, 4.978, 36.226], ["Cu", 3.761, 4.978, 36.226], ["Mo", -1.014, 12.867, 15.5], ["Mo", 3.714, 0.795, 15.361], ["Mo", 0.776, 2.057, 15.435], ["Mo", 3.042, 3.266, 15.287], ["Mo", 0.267, 4.751, 15.547], ["Mo", 2.707, 6.09, 15.548], ["Mo", -0.14, 7.375, 15.404], ["Mo", 2.314, 8.813, 15.491], ["Mo", -0.49, 10.106, 15.452], ["Mo", 1.965, 11.56, 15.379], ["Mo", 0.344, 12.122, 13.176], ["Mo", 0.025, 0.016, 13.172], ["Mo", 2.321, 1.32, 13.143], ["Mo", 4.654, 2.73, 13.166], ["Mo", 1.763, 4.075, 13.2], ["Mo", 4.121, 5.381, 13.204], ["Mo", 1.303, 6.752, 13.266], ["Mo", -1.513, 8.081, 13.222], ["Mo", 0.861, 9.44, 13.215], ["Mo", -1.968, 10.777, 13.184], ["Mo", 1.735, 11.442, 10.962], ["Mo", -1.125, 12.791, 10.945], ["Mo", 3.768, 0.673, 10.954], ["Mo", 0.902, 2.029, 10.955], ["Mo", 3.237, 3.372, 10.957], ["Mo", 0.388, 4.739, 10.967], ["Mo", 2.743, 6.07, 10.979], ["Mo", -0.105, 7.411, 10.982], ["Mo", 2.238, 8.746, 10.971], ["Mo", -0.605, 10.097, 10.964], ["Ta", 1.718, 4.225, 17.918], ["Ta", 4.326, 2.735, 17.855], ["Ta", 1.731, 1.208, 17.862], ["Ta", 1.65, 13.134, 17.865], ["Ta", -1.075, 11.677, 18.042], ["Ta", 1.49, 10.204, 18.039], ["Ta", -1.105, 8.68, 17.964], ["Ta", 1.542, 7.231, 17.947], ["Ta", -0.946, 5.761, 18.109], ["N", 0.813, 2.699, 19.177], ["N", 3.405, 1.212, 19.151], ["N", -1.866, 13.291, 19.232], ["N", 0.461, 11.586, 16.744], ["N", 3.249, 10.173, 19.239], ["N", 0.609, 8.76, 16.764], ["N", 3.276, 7.239, 19.286], ["N", 0.8, 5.719, 19.282], ["N", 3.556, 4.441, 16.795], ["Ta", -0.216, 4.203, 20.451], ["Ta", 2.589, 2.805, 20.405], ["Ta", -0.172, 1.332, 20.511], ["Ta", -0.035, 13.053, 20.361], ["Ta", 2.357, 11.725, 20.46], ["Ta", -0.135, 10.228, 20.426], ["Ta", 2.315, 8.725, 20.473], ["Ta", -0.063, 7.378, 20.466], ["Ta", 2.546, 5.617, 20.457], ["N", 4.18, 2.834, 21.912], ["N", 1.651, 1.216, 21.733], ["N", 1.602, 13.203, 21.824], ["N", -1.016, 11.763, 21.812], ["N", 1.659, 10.232, 21.866], ["N", -1.045, 8.712, 21.833], ["N", 1.602, 7.219, 21.842], ["N", -0.928, 5.757, 21.83], ["N", 1.588, 4.191, 21.82], ["Ta", 3.282, 4.342, 23.246], ["Ta", 0.703, 2.629, 23.187], ["Ta", 3.439, 1.259, 23.159], ["Ta", -1.886, 13.329, 23.194], ["Ta", 0.702, 11.637, 23.196], ["Ta", -1.713, 10.24, 23.206], ["Ta", 0.688, 8.819, 23.202], ["Ta", 3.285, 7.124, 23.216], ["Ta", 0.864, 5.73, 23.211], ["N", 2.476, 2.737, 24.427], ["N", -0.128, 1.24, 26.797], ["N", -0.098, 13.232, 24.376], ["N", 2.486, 11.732, 24.399], ["N", -0.111, 10.235, 26.791], ["N", 2.479, 8.737, 24.375], ["N", -0.115, 7.235, 24.42], ["N", 2.485, 5.738, 26.805], ["N", -0.112, 4.229, 24.392], ["Ta", 1.599, 4.256, 25.666], ["Ta", 4.222, 2.743, 25.651], ["Ta", 1.59, 1.231, 25.657], ["Ta", 1.621, 13.241, 25.647], ["Ta", -0.962, 11.732, 25.641], ["Ta", 1.607, 10.22, 25.647], ["Ta", -0.991, 8.756, 25.649], ["Ta", 1.635, 7.236, 25.659], ["Ta", -0.99, 5.726, 25.662], ["Cu", 2.599, 4.163, 28.146], ["Cu", -0.121, 4.233, 27.996], ["Cu", 3.786, 6.623, 28.147], ["Cu", 1.063, 6.406, 28.142], ["Cu", 0.016, 8.654, 28.13], ["Cu", 2.489, 8.729, 27.99], ["Cu", 1.2, 11.111, 28.138], ["Cu", -1.522, 10.901, 28.135], ["Cu", 2.623, 13.145, 28.134], ["Cu", -0.094, 13.217, 27.989], ["Cu", 1.175, 2.128, 28.144], ["Cu", 3.644, 1.918, 28.135], ["Cu", 3.813, 5.015, 30.147], ["Cu", 1.187, 4.939, 30.145], ["Cu", -0.11, 7.232, 30.168], ["Cu", 2.442, 7.249, 30.143], ["Cu", 1.227, 9.505, 30.141], ["Cu", -1.396, 9.43, 30.138], ["Cu", 2.499, 11.72, 30.165], ["Cu", -0.142, 11.737, 30.14], ["Cu", 1.2, 0.521, 30.143], ["Cu", 3.771, 0.449, 30.141], ["Cu", 2.473, 2.737, 30.17], ["Cu", -0.169, 2.755, 30.142], ["Cu", -0.109, 5.731, 32.185], ["Cu", 2.475, 5.732, 32.169], ["Cu", 1.179, 7.989, 32.184], ["Cu", -1.421, 7.968, 32.183], ["Cu", 2.501, 10.22, 32.183], ["Cu", -0.109, 10.222, 32.167], ["Cu", -1.406, 12.477, 32.183], ["Cu", 1.189, 12.457, 32.181], ["Cu", 2.474, 1.238, 32.184], ["Cu", -0.136, 1.24, 32.168], ["Cu", 3.762, 3.497, 32.184], ["Cu", 1.163, 3.476, 32.184]]}}}, "run_times": ["r²SCAN relaxation of a bulk crystal, in our DFT code, 3 runs (1 to 2 atoms): 4 to 6 s each on 8 vCPUs (AMD EPYC).", "r²SCAN relaxation of the bulk crystals on their common plane lattice, in our DFT code (2 atoms): 70 s on 16 vCPUs (AMD EPYC).", "search for the stack's forms with the learned potentials PET-MAD-XS and PET-MAD, 4 runs (173 atoms): 904 to 1,941 s each on 16 vCPUs (AMD EPYC, Intel Xeon).", "r²SCAN relaxation of the stack, in our DFT code, 8 runs (171 to 174 atoms): 70 to 108 s each on one H200.", "r²SCAN single point of a strained bulk crystal, in our DFT code (1 atoms): 66 s on 16 vCPUs (AMD EPYC).", "r²SCAN single point, in our DFT code, 4 runs (113 to 173 atoms): 144 to 330 s each on one H100.", "r²SCAN single point, in our DFT code, 5 runs (50 to 173 atoms): 35 to 139 s each on one H200.", "r²SCAN relaxation of one of the parted halves, in our DFT code, 4 runs (50 to 123 atoms): 12 to 30 s each on one H200.", "PBEsol relaxation of a bulk crystal, in our DFT code, 2 runs (1 atoms): 5 to 6 s each on 8 vCPUs (AMD EPYC).", "PBEsol single point, in our DFT code, 5 runs (50 to 173 atoms): 19 to 75 s each on one H200.", "RPBE relaxation of a bulk crystal, in our DFT code, 2 runs (1 atoms): 5 to 6 s each on 8 vCPUs (AMD EPYC).", "RPBE single point, in our DFT code, 5 runs (50 to 173 atoms): 26 to 74 s each on one H200.", "r²SCAN transmission in our DFT code, 2 runs (283 atoms): 162 to 173 s each on one H200.", "PBEsol transmission in our DFT code (283 atoms): 150 s on one H200.", "LAK transmission in our DFT code (283 atoms): 200 s on one H200.", "search for forms with N moved into an interface with the learned potentials PET-MAD-XS and PET-MAD (173 atoms): 487 s on 16 vCPUs (Intel Xeon).", "r²SCAN relaxation of the stack, in our DFT code, 4 runs (173 atoms): 72 to 154 s each on one H100.", "PBEsol single point, in our DFT code, 3 runs (113 to 173 atoms): 40 to 82 s each on one H100.", "RPBE single point, in our DFT code, 3 runs (113 to 173 atoms): 44 to 86 s each on one H100.", "r²SCAN relaxation of one of the parted halves, in our DFT code, 3 runs (60 to 123 atoms): 11 to 26 s each on one H100.", "r²SCAN single point, in our DFT code (60 atoms): 1,070 s on 16 vCPUs (Intel Xeon).", "PBEsol single point, in our DFT code (60 atoms): 398 s on 16 vCPUs (AMD EPYC).", "RPBE single point, in our DFT code (60 atoms): 463 s on 16 vCPUs (Intel Xeon).", "r²SCAN transmission in our DFT code (283 atoms): 174 s on one H100.", "PBEsol transmission in our DFT code (283 atoms): 158 s on one H100.", "LAK transmission in our DFT code (283 atoms): 251 s on one H100."]}